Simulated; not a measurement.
{"formula": "Na2TlCu2Cl6", "space_group": "P-1", "property": "band gap", "method": {"name": "HSE06, without phonons or spin–orbit coupling", "program": "dft", "known_error": "In our tests on 44 magnetic insulators of 3d metals, HSE06 missed the measured gap, mostly an edge of absorption, by 0.7 eV on average, and was usually too wide."}, "notes": ["Spin–orbit coupling, which is left out, may narrow or close this gap.", "In our tests on 202 insulators with thallium, it took 0.15 eV off the gap in the median, and up to 1.0.", "HSE06 with spin–orbit coupling isn't set up here for magnets.", "Coordinates of k are in the reciprocal axes of the conventional cell.", "The remaining notes are on the crystal's structure and ground state.", "r²SCAN binds monovalent Cu in halides too weakly against divalent Cu and the metal, by 0.3 to 0.5 eV for each Cu atom in our tests against measurement. So it makes the real CuCl, CuBr and CuI unstable, and halides with less Cu too stable.", "Without a U, r²SCAN+rVV10 can turn an insulating oxide or halide with moments into a metal.", "r²SCAN+rVV10 can give a metal moments that are too large, or that the real one lacks, and can choose the wrong order."], "caution": "The crystal's structure or ground state is in some doubt; see the notes after the results.", "values": {"band_gap_eV": 0.16, "gap_type": "direct", "valence_top_at": "zone-boundary point k = (0.5, −0.5, 0.5)", "conduction_bottom_at": "zone-boundary point k = (0.5, −0.5, 0.5)", "least_direct_gap_eV": 0.16, "band_gap_with_spin_orbit_eV": null, "sizes_of_the_largest_moments_within_atomic_spheres_μB": {"Cu": 0.36}}, "structure": {"cell": {"a": 6.857, "b": 7.408, "c": 7.488, "alpha": 113.94, "beta": 100.57, "gamma": 119.09}, "sites": [["Na", "2i", 0.3277, 0.6433, 0.9646], ["Tl", "1a", 0, 0, 0], ["Cu", "2i", 0.3979, 0.7731, 0.5], ["Cl", "2i", 0.1723, 0.8175, 0.2591], ["Cl", "2i", 0.2409, 0.8254, 0.7331], ["Cl", "2i", 0.4873, 0.5558, 0.2749]], "relaxed_in": "r²SCAN+rVV10", "starting_structure": "a calculated one from the Alexandria database"}, "ground_state": {"method": "r²SCAN+rVV10", "program": "dft", "energy_above_hull_meV_per_atom": 73, "band_gap_eV": 0.0, "band_gap_with_spin_orbit_eV": 0.0, "magnetic_order": "ferromagnetic"}, "notes_on_the_results": {"notes": ["Both edges belong to the minority spin.", "The remaining notes are on the crystal's structure and ground state.", "The crystal's relaxation moved far from the starting structure.", "The ground state's Fermi level lies about 0.3 eV below a gap of about 3.2 eV, with 1 hole between them for every 11 atoms."]}, "run_times": {"this_property": ["HSE06 single point with band energies, 4 runs (11 atoms, 4×4×4 k-mesh, spin-polarised): from 45 s (bands at 7 k-points) to 77 s (bands at 12 k-points) on 32 vCPUs (Intel Xeon), summing to 3.6 min.", "PBEsol+U single point, 2 runs (11 atoms, 12 k-points, spin-polarised): 11 s each on 4 vCPUs (Intel Xeon).", "PBEsol+U search for the lowest filling of the orbitals (11 atoms, 12 k-points, spin-polarised, light settings): 57 s on 4 vCPUs (Intel Xeon).", "Together these used 2.0 vCPU-hours."]}}